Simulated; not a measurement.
{"formula": "PrNiGa", "space_group": "Pnma", "property": "Bader charges", "method": {"name": "r²SCAN, with Bader's analysis of the density", "program": "our DFT code", "known_error": "In our tests on ten compounds of lanthanides with 4f in the core, our DFT code's charge on the lanthanide was 0.03 to 0.08 e higher than VASP's, and no other element's differed by more."}, "notes": ["A Bader charge is not an oxidation state: in a salt it's usually smaller, and in an alloy it also counts how the atoms share the space.", "Our own script averages the atoms' charges, and gives any maximum of the density on a bond between two like atoms of a non-metal or metalloid to those atoms.", "Electrons between the atoms, as in an electride, count as an atom's unless the density has a maximum there.", "The remaining notes are on the crystal's structure and ground state.", "Pr is calculated as trivalent, with its 4f electrons held in the core, so their moment and levels are left out. Its PAW file is pslibrary's, regenerated with an added f projector that was set by agreement with VASP."], "structure": {"cell": {"a": 7.433, "b": 4.567, "c": 6.8}, "sites": [["Pr", "4c", 0.0329, 0.25, 0.1816], ["Ni", "4c", 0.3513, 0.25, 0.9227], ["Ga", "4c", 0.1828, 0.25, 0.6094]], "relaxed_in": "r²SCAN", "starting_structure": "a calculated one from the Materials Project"}, "values": {"mean_charges_e": {"Pr": 1.28, "Ni": -0.79, "Ga": -0.49}, "mean_basin_volumes_Å3": {"Pr": 20.9, "Ni": 17.5, "Ga": 19.4}}, "ground_state": {"method": "r²SCAN", "program": "our DFT code", "energy_above_hull_meV_per_atom": 14, "magnetic_order_without_4f_moments": "none"}, "notes_on_the_results": {"notes": ["The remaining notes are on the crystal's structure and ground state.", "The crystal lies 14 meV per atom above another structure of this formula, one built by analogy with a form of LaNiGa, in space group P2_1/c."]}, "run_times": {"this_property": ["Our DFT code, r²SCAN single point with Bader charges (12 atoms, 400 k-points): 28 s on 16 vCPUs (AMD EPYC)."]}}